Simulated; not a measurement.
{"formula": "K2AsOF5", "space_group": "I4mm", "property": "electric field gradients and quadrupole couplings", "method": {"name": "r²SCAN", "program": "dft", "known_error": "In our tests on 74 crystals, 83 quadrupole couplings of various elements lay typically 10% from the measured ones, and within 25% four times in five, though small ones can be far off."}, "notes": ["The gradients are for atoms at rest. Vzz is the tensor's principal value of largest size. A coupling is the size of eQVzz/h, for the isotope's tabulated quadrupole moment Q (Stone, IAEA, INDC(NDS)-0833, 2021). A site's number counts its element's sites in the structure's order.", "The remaining notes are on the crystal's structure and ground state.", "The gap of a halide in r²SCAN is typically 25 to 35% too narrow, by our tests."], "values": {"sites": {"K": {"Vzz_1e21_V_per_m2": -1.85, "asymmetry": 0.06, "isotope": "39K", "quadrupole_coupling_size_MHz": 2.7, "highest_NQR_line_MHz": 1.35}, "As": {"Vzz_1e21_V_per_m2": -15.0, "asymmetry": 0.0, "Vzz_axis": "along c (along its bonds to F and O)", "isotope": "75As", "quadrupole_coupling_size_MHz": 113, "highest_NQR_line_MHz": 56.3}, "O": {"Vzz_1e21_V_per_m2": 15.4, "asymmetry": 0.0, "isotope": "17O", "quadrupole_coupling_size_MHz": 9.51, "highest_NQR_line_MHz": 2.85}, "F1": {"Vzz_1e21_V_per_m2": 16.9, "asymmetry": 0.0}, "F2": {"Vzz_1e21_V_per_m2": 16.1, "asymmetry": 0.08}}}, "structure": {"cell": {"a": 5.636, "c": 8.705}, "sites": [["K", "4b", 0, 0.5, 0], ["As", "2a", 0, 0, 0.2401], ["O", "2a", 0, 0, 0.0497], ["F", "2a", 0, 0, 0.4502], ["F", "8c", 0.224, 0.224, 0.2645]], "relaxed_in": "r²SCAN", "starting_structure": "a calculated one from the Alexandria database"}, "ground_state": {"method": "r²SCAN", "program": "dft", "energy_above_hull_meV_per_atom": 4, "magnetic_order": "none"}, "notes_on_the_results": {"notes": ["By Löwdin's projections, As's p orbital along the axis of Vzz holds 0.63 electrons, and the two across it 0.60 each on average. These counts move charge from anions to cations, so they compare only between sites with like neighbours, and to about 0.03 electron. In our tests an imbalance of under 0.2 electron followed the gradient poorly."]}, "run_times": {"this_property": ["r²SCAN single point with electric field gradients (9 atoms, 7×7×7 k-mesh): 10 s on 4 vCPUs (Intel Xeon).", "r²SCAN single point (9 atoms, 7×7×7 k-mesh): 22 s on 4 vCPUs (Intel Xeon).", "Together these used 2.1 vCPU-minutes."]}}